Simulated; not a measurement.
{"formula": "K2Ac2Zr3O10", "space_group": "I4/mmm", "property": "electric field gradients and quadrupole couplings", "method": {"name": "r²SCAN", "program": "dft", "known_error": "In our tests on 74 crystals, 83 quadrupole couplings of various elements lay typically 10% from the measured ones, and within 25% four times in five, though small ones can be far off."}, "notes": ["The gradients are for atoms at rest. Vzz is the tensor's principal value of largest size. A coupling is the size of eQVzz/h, for the isotope's tabulated quadrupole moment Q (Stone, IAEA, INDC(NDS)-0833, 2021). A site's number counts its element's sites in the structure's order.", "We haven't compared a gradient at Ac with measurement, so the known error doesn't cover it.", "The values leave out spin–orbit coupling.", "The remaining notes are on the crystal's structure and ground state.", "The gap in r²SCAN is typically 20 to 30% too narrow, by our tests."], "values": {"sites": {"K": {"Vzz_1e21_V_per_m2": 0.19, "asymmetry": 0.0, "Vzz_axis": "along c (towards a neighbouring O)", "isotope": "39K", "quadrupole_coupling_size_MHz": 0.277, "highest_NQR_line_MHz": 0.139}, "Ac": {"Vzz_1e21_V_per_m2": 7.55, "asymmetry": 0.0}, "Zr1": {"Vzz_1e21_V_per_m2": -0.75, "asymmetry": 0.0, "isotope": "91Zr", "quadrupole_coupling_size_MHz": 3.21, "highest_NQR_line_MHz": 0.963}, "Zr2": {"Vzz_1e21_V_per_m2": -4.2, "asymmetry": 0.0, "isotope": "91Zr", "quadrupole_coupling_size_MHz": 17.9, "highest_NQR_line_MHz": 5.36}, "O1": {"Vzz_1e21_V_per_m2": -3.16, "asymmetry": 0.01, "isotope": "17O", "quadrupole_coupling_size_MHz": 1.96, "highest_NQR_line_MHz": 0.587}, "O2": {"Vzz_1e21_V_per_m2": -2.57, "asymmetry": 0.0, "isotope": "17O", "quadrupole_coupling_size_MHz": 1.59, "highest_NQR_line_MHz": 0.477}, "O3": {"Vzz_1e21_V_per_m2": -3.9, "asymmetry": 0.0, "isotope": "17O", "quadrupole_coupling_size_MHz": 2.41, "highest_NQR_line_MHz": 0.724}, "O4": {"Vzz_1e21_V_per_m2": 1.2, "asymmetry": 0.65, "isotope": "17O", "quadrupole_coupling_size_MHz": 0.746, "highest_NQR_line_MHz": 0.209}}}, "structure": {"cell": {"a": 4.111, "c": 31.33}, "sites": [["K", "4e", 0, 0, 0.2876], ["Ac", "4e", 0, 0, 0.4271], ["Zr", "2a", 0, 0, 0], ["Zr", "4e", 0, 0, 0.1418], ["O", "4c", 0, 0.5, 0], ["O", "4e", 0, 0, 0.066], ["O", "4e", 0, 0, 0.2027], ["O", "8g", 0, 0.5, 0.1262]], "relaxed_in": "r²SCAN", "starting_structure": "a guess, made by putting other elements into another crystal's structure, and relaxing or resizing it with learned potentials"}, "ground_state": {"method": "r²SCAN", "program": "dft", "energy_above_hull_meV_per_atom": 0, "magnetic_order": "none"}, "run_times": {"this_property": ["r²SCAN single point with electric field gradients (17 atoms, 243 k-points): 25 s on 4 vCPUs (Intel Xeon)."]}}